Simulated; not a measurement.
{"formula": "Ba3TiS5", "space_group": "I4/mcm", "property": "point defect", "of": {"defect": "interstitial S"}, "method": {"name": "HSE06 supercell at one k-point, with the atoms held where r²SCAN+rVV10 left them after a search in PBEsol, and corrected for its size", "program": "VASP 6.6.1, with our DFT code for the band gap and the permittivities, and pydefect 0.10.1 for the correction", "known_error": "This sort of defect wasn't checked systematically, but donors' levels deeper than 0.1 eV were 0.3 eV from measured ones on average, and anion vacancies' 0.5 eV."}, "notes": ["Charges from +2 to −2 were calculated, in a supercell of 72 atoms whose images lie 11.9 Å apart. There, at one mean-value k-point, away from Γ, VASP relaxed 16 defect structures with PBEsol, and then, with r²SCAN+rVV10, the best at each charge that the defect held. A relaxation stops, often at its first step in the second functional, once it is predicted to gain under 4 meV more in the first or 8 meV in the second, and that gain is counted. One that runs out of steps may have up to 50 meV left. The size correction (after Kumagai and Oba) uses a static permittivity of 14 to 24 by axis.", "Each charge's spin was chosen at a k-point that splits degenerate levels, and in PBEsol unless another came close there, so a higher one may be the true one. Only its likeliest places were calculated, so a lower one may have been missed. Only the nearest neighbours are listed, so longer bonds may be left out.", "The remaining notes are on the crystal's structure and ground state.", "The gap in r²SCAN+rVV10 is typically 20 to 30% too narrow, by our tests."], "caution": "Some of these results are doubtful; see the notes after them.", "values": {"host_band_gap_eV": 2.21, "stable_charges": [2, 1, 0, -2], "transition_levels": [{"charges": "+2/+1", "above_valence_band_eV": 0.18, "below_conduction_band_eV": 2.03}, {"charges": "+1/0", "above_valence_band_eV": 0.23, "below_conduction_band_eV": 1.98}, {"charges": "0/-2", "above_valence_band_eV": 1.99, "below_conduction_band_eV": 0.22}]}, "structure": {"cell": {"a": 8.421, "c": 13.869}, "sites": [["Ba", "4a", 0, 0, 0.25], ["Ba", "8h", 0.1612, 0.6612, 0], ["Ti", "4b", 0, 0.5, 0.25], ["S", "4c", 0, 0, 0], ["S", "16l", 0.1492, 0.6492, 0.3478]], "relaxed_in": "r²SCAN+rVV10", "starting_structure": "a measured one from the Crystallography Open Database"}, "ground_state": {"method": "r²SCAN+rVV10", "program": "our DFT code", "energy_above_hull_meV_per_atom": 0, "magnetic_order": "none"}, "notes_on_the_results": {"notes": ["VASP then ran HSE06 on five of the defect's structures and on the perfect cell, with the atoms held. Those are the states that were stable in r²SCAN or might become so, and the hybrid hasn't tested any other charge. The valence-band top is the perfect cell's highest level, moved by r²SCAN's step from its k-point to the true top, and the gap of 2.2 eV is HSE06's by our DFT code.", "As the Fermi level rises through the gap, the defect's charge goes from +2 to +1, then 0, then −2. (+2/+1) lies 0.18 eV above the valence-band top and 2.03 eV below the conduction-band bottom. (+1/0) lies 0.23 eV above the valence-band top and 1.98 eV below the conduction-band bottom. (0/−2) lies 1.99 eV above the valence-band top and 0.22 eV below the conduction-band bottom. It takes more than one electron at once (negative U), and there the charge −1 lies 0.27 eV higher.", "Counting from the valence-band top, the study from r²SCAN+rVV10's energies, in the same gap, has (+2/+1) at 0.03 eV; (+1/0) at 0.32 eV; (0/−2) at 1.93 eV.", "At a charge of −2, it has 1 Ti at 2.31 Å and 3 Ba at 2.85 to 3.09 Å, and one S atom has moved 1.4 Å away from it. At a charge of 0, it has 1 S at 2.06 Å, and one S atom has moved 1.0 Å away from it. At a charge of +1, with one unpaired electron and 75% of the atoms' spin on two S, it has 1 S at 2.00 Å, and one S atom has moved 1.0 Å away from it. At a charge of +2, it has 2 S at 2.06 to 2.16 Å.", "That near the valence-band top, and at so high a charge, (+2/+1) may not lie in the gap at all, given the error of the correction for the cell's size. That near the conduction-band bottom, and at so high a charge, (0/−2) may not lie in the gap at all, given the error of the correction for the cell's size. Not every starting structure settled in the search for a distortion that traps a hole at a charge of −2, so a lower state at a charge of −1 may have been missed.", "The charge +1 is stable by only 0.03 eV, which is within this method's error, so it may not be stable at all."]}, "run_times": {"this_property": ["Our DFT code, r²SCAN single point, 2 runs (18 atoms): 11 s (3×3×3 k-mesh) and 15 s (75 k-points) on 4 vCPUs (AMD EPYC).", "Our DFT code, r²SCAN single point with band energies (18 atoms, 3×3×3 k-mesh, bands at 38 k-points): 11 s on 16 vCPUs (AMD EPYC).", "Our DFT code, r²SCAN single point with band energies, 2 runs (18 atoms): 17 s (75 k-points, bands at 4 k-points) and 19 s (3×3×3 k-mesh, bands at 17 k-points) on 4 vCPUs (AMD EPYC).", "Our DFT code, HSE06 single point with band energies (18 atoms, 3×3×3 k-mesh, bands at 3 k-points): 1.9 min on 16 vCPUs (AMD EPYC).", "Our DFT code, r²SCAN DFPT Γ-point phonons, permittivity and Born charges with their ground state (18 atoms, 32 k-points, further k-points of its own for the field's response): 56 s on 16 vCPUs (AMD EPYC).", "pydefect, finite-size charge corrections, 28 runs: 2 to 7 s each on 4 vCPUs (AMD EPYC), summing to 99 s.", "Its runs, timed or not, include those on the perfect crystal, and the semilocal search for the defect's structures."]}}